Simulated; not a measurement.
{"formula": "Sr2SnGeTe4", "space_group": "P2/m", "property": "band gap under pressure", "method": {"name": "r²SCAN+rVV10, from cells of slightly less and more volume with the shape and atoms relaxed, at 0 K", "program": "dft", "known_error": "In our tests of r²SCAN on nine mostly stiff crystals without moments, the gap's dE/d ln V was on average 1.0 eV from the measured one and its dE/dP 7 meV per GPa, though a soft crystal's error per GPa can be many times that."}, "notes": ["The slopes leave out spin–orbit coupling, which can change them.", "The remaining notes are on the crystal's structure and ground state.", "The gap in r²SCAN+rVV10 is typically 20 to 30% too narrow, by our tests.", "With spin–orbit coupling a gap in r²SCAN+rVV10 is usually too narrow, so it needn't be nearer the real one than the gap without."], "caution": "Some of these results are doubtful; see the notes after them.", "structure": {"cell": {"a": 7.858, "b": 4.532, "c": 7.94, "beta": 109.21}, "sites": [["Sr", "1a", 0, 0, 0], ["Sr", "1e", 0.5, 0.5, 0], ["Sn", "1f", 0, 0.5, 0.5], ["Ge", "1g", 0.5, 0, 0.5], ["Te", "2m", 0.2525, 0, 0.7331], ["Te", "2n", 0.2655, 0.5, 0.2727]], "relaxed_in": "r²SCAN+rVV10", "starting_structure": "a calculated one from the Alexandria database"}, "values": {"gap_slope_with_pressure_meV_per_GPa": -10.5, "gap_slope_with_log_volume_eV": 0.44, "least_direct_gap_slope_with_log_volume_eV": 0.44, "hydrostatic_bulk_modulus_GPa": 41.9}, "ground_state": {"method": "r²SCAN+rVV10", "program": "dft", "energy_above_hull_meV_per_atom": 102, "band_gap_eV": 1.42, "band_gap_with_spin_orbit_eV": 1.29, "magnetic_order": "none"}, "notes_on_the_results": {"notes": ["With 2% less and more volume (steps of 0.02 in ln V), and the shape and atoms relaxed, the pressure changes by +0.87 and −0.80 GPa, which is a bulk modulus of 41.9 GPa. Each 1% of volume changes a by 0.36%, b by 0.37% and c by 0.28%, and the angles too.", "The r²SCAN+rVV10 gap changes by −10 meV when squeezed and by +8 meV when stretched, so dE/d ln V is 0.44 eV and dE/dP is −10.5 meV per GPa.", "The gap stays direct, so the least direct gap has nearly the same slope.", "A slope of under 1 eV in the volume is within the method's error, so even its sign is unsure."]}, "run_times": {"this_property": ["r²SCAN+rVV10 relaxation in a fixed cell, 7 runs (8 atoms, 128 k-points): from 7 s to 16 s (both of those: 3 steps) on 16 vCPUs (AMD EPYC), summing to 81 s.", "r²SCAN+rVV10 single point with band energies, 3 runs (8 atoms, 32 k-points, bands at 46 k-points): 14 to 16 s each on 4 vCPUs (AMD EPYC), summing to 45 s.", "Together these used 25 vCPU-minutes."]}}